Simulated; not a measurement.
{"formula": "In3AsSe3", "space_group": "Cm", "property": "point defect", "of": {"defect": "N on Se's site", "site": ["Se", "2a", 0.9121, 0, 0.2988]}, "method": {"name": "r²SCAN+rVV10 supercell at one k-point, searched from several starting structures in PBEsol, corrected for its size, and set against HSE06's band edges", "program": "VASP 6.6.1, with our DFT code for the band edges and the permittivity, and pydefect 0.10.1 for the correction", "known_error": "Twenty-four acceptors' levels were 0.26 eV from measured ones on average, and mostly too deep; formation energies were 0.5 eV off for Schottky and Frenkel pairs, nearly all in halides, and a like calculation of neutral oxygen vacancies was 0.8 eV off."}, "notes": ["Only the nearest neighbours are listed, so longer bonds may be left out."], "caution": "Some of these results are doubtful; see the notes after them.", "structure": {"cell": {"a": 13.842, "b": 4.151, "c": 7.222, "beta": 100.05}, "sites": [["In", "2a", 0, 0, 0], ["In", "2a", 0.2285, 0, 0.7639], ["In", "2a", 0.488, 0, 0.4961], ["As", "2a", 0.4215, 0, 0.8107], ["Se", "2a", 0.1847, 0, 0.0887], ["Se", "2a", 0.6791, 0, 0.5337], ["Se", "2a", 0.9121, 0, 0.2988]], "relaxed_in": "r²SCAN+rVV10", "starting_structure": "a calculated one from the Materials Project"}, "values": {"stable_charges": null, "transition_levels": null, "formation_energy_with_fermi_level_at_valence_band_top_eV": null, "formation_energy_with_fermi_level_in_mid_gap_eV": null}, "ground_state": {"method": "r²SCAN+rVV10", "program": "our DFT code", "energy_above_hull_meV_per_atom": 18, "magnetic_order": "none"}, "notes_on_the_results": {"notes": ["Charges from +1 to −3 were calculated, in a supercell of 56 atoms whose images lie 11.0 Å apart. There, at one mean-value k-point, away from Γ, VASP relaxed 17 defect structures with PBEsol, and then, with r²SCAN+rVV10, the best at each charge that the defect held. A relaxation stops, often at its first step in the second functional, once it is predicted to gain under 4 meV more in the first or 8 meV in the second, and that gain is counted. One that runs out of steps may have up to 50 meV left. The size correction (after Kumagai and Oba) uses a static permittivity of 10.1 to 16.7 by axis, from our DFT code's perturbation theory with r²SCAN. That functional gives this crystal a direct gap of only 0.50 eV, so the permittivity is a rough one, from a coarse k-mesh that avoids the points of high symmetry. Of three sites it is on the one that is lowest at a charge of −1, by 0.09 and 1.16 eV in PBEsol. Its other charges were started only there, and on another site its levels may differ.", "The band edges are HSE06's, by our DFT code, 0.9 eV apart. Aligned by the mean electrostatic potential, HSE06's valence-band top lies 0.29 eV below r²SCAN+rVV10's, and its conduction-band bottom 0.18 eV above r²SCAN+rVV10's, whose gap is 0.43 eV with the supercell's settings. Unless it is said below, a deep level stays put while those edges move, so its depth changes by that edge's shift.", "The defect's levels aren't settled, since at a charge of +1 the whole cell rearranged. Started from the same rearrangement, the perfect supercell gains nothing that matters in PBEsol, so the rearrangement is the defect's own, and reaches too far for this cell.", "The study goes on without counting those runs of the defect, so none of the numbers below is settled. That leaves no calculated state at a charge of +1, though one there may be stable. It may lie far lower, so any formation energy below may be far too high, and any charge beyond those that were calculated is a guess. As the Fermi level rises through the gap, the defect's charge goes from 0 to −1. (0/−1) lies 0.48 eV above the valence-band top and 0.42 eV below the conduction-band bottom: its hole traps itself on a pair of Se that were 4.16 Å apart. That comes from the closed shell's own orbital, counted from the band edge, which avoids the self-interaction that spreads such a carrier. This level moves with that edge, so HSE06's shift is no part of its depth.", "At a charge of −1, it has 3 In at 2.11 Å, where Se had 3 In at 2.63 to 2.66 Å, and lies 0.5 Å off the site. At a charge of 0 the defect has the trapped hole. It is shared by two Se, which close from 4.16 to 3.34 Å and hold 43% and 35% of its orbital.", "Formation energy, not settled: 2.75 eV with the Fermi level in mid-gap (2.75 eV at the valence-band top and 2.32 eV at the conduction-band bottom), under the conditions of growth that favour the defect most, with chemical potentials, counted from the elements at 0 K, of −1.03 eV for N and −0.75 eV for Se, in equilibrium with N₂ gas at 1000 K and 1 bar, solid In₂Se₃ (structure by analogy) and solid InSe from the Materials Project. These energies put the crystal 18 meV per atom above its competing phases of other formulas, which is within the functional's error, so it is taken as level with them, which narrows the chemical potentials' range or fixes them.", "At a charge of 0 the defect can capture an electron from the conduction-band bottom, which frees 0.42 eV. Its luminescence isn't settled, since its levels aren't, so these numbers are only for information. The atoms then move, by 7.2 amu^½ Å in mass-weighted distance, and give 0.50 eV to phonons, which is more than that, so it gives off no light. Of that relaxation, 0.09 eV is the correction for the cell's size, mostly for the ions' polarisation beyond it. The motion and its forces are only those within the cell. By the forces that set off that motion, the phonons' mean energy is 16 meV, and so the Huang–Rhys factor is 31. The two states' parabolas cross 0.00 eV up, which is the classical barrier to capture without light. Any error in HSE06's gap passes into these energies.", "At a charge of +1 at least one starting structure didn't settle, or rearranged the whole cell, and is left out.", "These further numbers aren't settled. A state at a charge of +1 isn't counted, since the whole cell rearranged. If it is counted, then by r²SCAN+rVV10's own states, at +1 and −1, without the trapped one, the uncounted state at a charge of +1 misses being stable by 1.13 eV.", "The remaining notes are on the crystal's structure and ground state.", "In r²SCAN+rVV10, a gap as narrow as this crystal's is often half the real one, or less."]}, "run_times": {"this_property": ["Our DFT code, r²SCAN single point, 2 runs (7 atoms): 6 s (48 k-points) and 22 s (200 k-points) on 4 vCPUs (Intel Xeon).", "Our DFT code, r²SCAN single point with band energies, 3 runs (7 atoms): from 18 s (120 k-points, bands at 16 k-points) to 27 s (120 k-points, bands at 194 k-points) on 4 vCPUs, summing to 69 s.", "Our DFT code, HSE06 single point with band energies (7 atoms, 80 k-points, bands at 1 k-point): 2.5 min on 16 vCPUs (AMD EPYC).", "Our DFT code, r²SCAN DFPT permittivity and Born charges with their ground state (7 atoms, 48 k-points): 6.0 min on 4 vCPUs (Intel Xeon Platinum 8488C).", "Our DFT code, r²SCAN DFPT Γ-point phonons with their ground state (7 atoms, 48 k-points): 37 min on 4 vCPUs (Intel Xeon).", "pydefect, finite-size charge corrections, 23 runs: 2 to 3 s each on 4 vCPUs (AMD EPYC), summing to 50 s.", "Its runs, timed or not, include those on the perfect crystal, and any on an element, but not those behind its hull of competing phases."]}}